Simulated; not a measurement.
{"formula": "Ti2PdPtAl2", "space_group": "P-6m2", "property": "magnetic moments under pressure", "method": {"name": "r²SCAN, from cells of slightly less and more volume with the shape and atoms relaxed, at 0 K", "program": "dft", "known_error": "In our tests of r²SCAN on three strongly magnetic metals, the net moment's fall with pressure was within 12% of the measured one in two of them, but three times too small in YFe₂, and in 29 crystals whose d ln m/d ln V was 1 or more, another meta-GGA found no magnetic order in half, and typically differed by a factor of two in the rest."}, "notes": ["The values leave out spin–orbit coupling.", "The remaining notes are on the crystal's structure and ground state.", "r²SCAN can give a metal moments that are too large, or that the real one lacks, and can choose the wrong order."], "structure": {"cell": {"a": 4.41, "c": 5.462}, "sites": [["Ti", "2g", 0, 0, 0.2553], ["Pd", "1c", "1/3", "2/3", 0], ["Pt", "1f", "2/3", "1/3", 0.5], ["Al", "1d", "1/3", "2/3", 0.5], ["Al", "1e", "2/3", "1/3", 0]], "relaxed_in": "r²SCAN", "starting_structure": "a calculated one from the Open Quantum Materials Database"}, "values": {"log_moment_slope_with_log_volume": 2.7, "hydrostatic_bulk_modulus_GPa": 154}, "ground_state": {"method": "r²SCAN", "program": "dft", "energy_above_hull_meV_per_atom": 5, "magnetic_order": "antiferromagnetic"}, "notes_on_the_results": {"notes": ["With 2% less and more volume (steps of 0.02 in ln V), and the shape and atoms relaxed, in the same magnetic order, the pressure changes by +3.20 and −2.94 GPa, which is a bulk modulus of 154 GPa. Each 1% of volume changes a by 0.24% and c by 0.52%.", "The integral of the spin density's size, which is 0.20 μB per atom, changes by −5.55% when squeezed and by +5.25% when stretched, so d ln m/d ln V is 2.70."]}, "run_times": {"this_property": ["r²SCAN relaxation in a fixed cell, 5 runs (12 atoms, 605 k-points, spin-polarised): from 17 s (1 step) to 24 s (3 steps) on 16 vCPUs (AMD EPYC), summing to 1.7 min."]}}